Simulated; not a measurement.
{"formula": "Y3Cu4Ge2Si2", "space_group": "Immm", "property": "optical response and colour of a metal", "method": {"name": "r²SCAN", "program": "dft", "known_error": "In our tests on 21 metals, its reflectance near 633 nm missed the measured one by 4 percentage points in the median, but by 19 to 28 in copper, TiN and AuAl₂, and in an earlier test by 38 in VN."}, "notes": ["The spectrum is that of independent particles, without local fields or spin–orbit coupling. The free electrons' damping isn't calculated, but taken as 0.1 eV. The transitions between bands are smeared by 0.1 eV, and their lifetimes, which would smooth peaks and dips, are left out.", "A reflectance is a flat surface's at normal incidence, and the colour is that of its mirror reflection in daylight. They and ε are means over polarisations. The film is free-standing and has that mean ε, and the sunlight is AM1.5G. The sphere is far smaller than the wavelength, and a value for a range is a mean over photon energy. The dip is the lowest clear local minimum from 390 to 750 nm, and its place is only rough.", "r²SCAN puts the filled d bands of Cu too high, so any transitions from them begin too low, in a true metal by some tenths of an eV.", "The lowest plasmon is taken as the first energy at which ε₁ rises through zero with an ε₂ under 2, or under 5 if that zero is sharp. The strongest peak of energy loss can lie far higher. Over 8 eV ε₁ often grazes zero, so the plasmon can be many eV wide, and another zero could have counted. Its energy hasn't been tested against measurement."], "values": {"unscreened_plasma_energy_of_free_electrons_eV": 3.12, "least_unscreened_plasma_energy_over_polarisations_eV": 2.5, "polarisation_of_plasmon_and_onset": "along a", "lowest_plasmon_eV": 15.48, "interband_onset_eV": null, "reflectance_percent": {"450 nm": 49, "550 nm": 46, "633 nm": 49, "650 nm": 50}, "permittivity_at_633_nm": {"ε1": 6.5, "ε2": 19}, "dip_in_reflectance": {"wavelength_nm": 560, "reflectance_percent": 46}, "interband_ε2": {"0.5 eV": 33, "0.75 eV": 19, "1 eV": 15, "1.25 eV": 15, "1.5 eV": 22, "2 eV": 19, "3 eV": 17, "5 eV": 9.7}, "colour_CIELAB": {"L*": 74, "a*": 2, "b*": -1, "C*": 3}, "sunlight_absorbed_by_an_opaque_piece_percent": 51, "daylight_through_a_10_nm_film_percent": 25, "width_of_hyperbolic_range_eV": 0.0, "absorption_of_a_small_sphere_in_water_um2_per_um3": {"400 to 700 nm": 12, "700 to 1350 nm": 4.9}, "mean_interband_ε2_from_800_to_2500_nm": 19}, "structure": {"cell": {"a": 4.177, "b": 6.571, "c": 13.77}, "sites": [["Y", "2a", 0, 0, 0], ["Y", "4j", 0.5, 0, 0.3689], ["Cu", "8l", 0, 0.3119, 0.3376], ["Ge", "4i", 0, 0, 0.2165], ["Si", "4h", 0, 0.1825, 0.5]], "relaxed_in": "r²SCAN", "starting_structure": "a calculated one from the Open Quantum Materials Database"}, "ground_state": {"method": "r²SCAN", "program": "dft", "energy_above_hull_meV_per_atom": 27, "magnetic_order": "none"}, "notes_on_the_results": {"notes": ["The free electrons' plasma energy is 3.12 eV (3.9 along a, 2.8 along b and 2.5 along c). The plasmon is given for light polarised along a, where the crystal conducts best. That polarisation's ε₁ first rises through zero at 1.04 eV, but with an ε₂ of 14 that is too damped to count as a plasmon. The lowest zero that is sharp, or has little loss, is the plasmon at 15.48 eV.", "Up to 8 eV, the mean ε₂ of the transitions between bands has a local peak of 22 at 1.6 eV. For light polarised along a, the ε₂ of the transitions between bands is already over 1 at 0.3 eV, the lowest energy that is looked at, so no onset is given. A clear window, in which it stays under 1 just above the plasmon, is looked for only where the plasmon lies under 5 eV.", "At 633 nm, depending on the polarisation, it reflects 49% along a, 50% along b and 48% along c, a contrast of 2 points.", "The absorption of a small sphere of it in water has no strong, clear peak between 0.5 and 5 eV, but rises to 52 μm² per μm³ by 5 eV. The sphere's plasmon needs ε₁ near −3.5 and a small ε₂.", "From 3.08 eV to 3.92 eV, ε₁ is negative for one polarisation and positive for another, and that is the widest of several such stretches. But to count as hyperbolic it has to be larger in size than ε₂ in both, and no such range is 0.05 eV wide. Within that stretch it comes nearest at 3.59 eV, where ε is 2.0 + 17i along a, −1.8 + 15i along b and 0.84 + 12i along c."]}, "run_times": {"this_property": ["r²SCAN single point with independent-particle optics (11 atoms, 432 k-points, 145 bands, k·p interpolation between the k-points): 4.3 min on 4 vCPUs (Intel Xeon)."]}}